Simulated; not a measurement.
{"formula": "Sb2PoSe2", "space_group": "R3m", "property": "effective masses", "method": {"name": "r²SCAN+rVV10 without spin–orbit coupling or phonons, as the bare bands' conductivity masses, averaged over each edge's carriers at 300 K", "program": "The DFT code and BoltzTraP2 26.3.1", "known_error": "In our tests on two lead chalcogenides, of whose gaps spin–orbit coupling takes much, masses without it were about four times the measured ones or more."}, "notes": ["A carrier's mass is the harmonic mean over directions.", "The distance to the next band is the least at one k-point, among the states within 0.1 eV of the edge.", "Coordinates of k are in the reciprocal axes of the conventional cell.", "The remaining notes are on the crystal's structure and ground state.", "Rough estimates, from structures that learned potentials relaxed, put some other structures of this formula higher, and DFT didn't calculate them.", "Nearly all the compounds of Po from which the hull is built are copies of like elements' compounds, so a missing competing phase is likelier than usual.", "Without spin–orbit coupling, the gap in r²SCAN+rVV10 of a compound of Pb, Bi or Po can be far wider than the real one, as it is in PbTe and Bi₂Te₃.", "With spin–orbit coupling a gap in r²SCAN+rVV10 is usually too narrow, so it needn't be nearer the real one than the gap without."], "caution": "Some of these results are doubtful; see the notes after them.", "values": {"electron_mass_mₑ": 0.23, "electron_masses_by_direction_mₑ": {"in the ab plane": 0.19, "along c": 0.4}, "electron_density_of_states_mass_mₑ": 1.0, "effective_density_of_conduction_states_at_300_K_per_cm3": 2.5e+19, "conduction_bottom_at": "near k = (0.01, 0.04, 0.13)", "distance_to_the_next_conduction_band_eV": 0.4, "hole_mass_mₑ": 0.23, "hole_mass_within_layers_mₑ": 0.23, "hole_density_of_states_mass_mₑ": 1.1, "effective_density_of_valence_states_at_300_K_per_cm3": 3e+19, "valence_top_at": "near k = (0.26, 0.01, 1.02)", "distance_to_the_next_valence_band_eV": 0.37}, "structure": {"cell": {"a": 4.158, "c": 29.439}, "sites": [["Sb", "3a", 0, 0, 0], ["Sb", "3a", 0, 0, 0.2099], ["Po", "3a", 0, 0, 0.396], ["Se", "3a", 0, 0, 0.6028], ["Se", "3a", 0, 0, 0.8256]], "relaxed_in": "r²SCAN+rVV10", "starting_structure": "a guess, made by putting other elements into another crystal's structure, with its cell estimated from like compounds, by learned potentials and a fit to DFT's volumes"}, "ground_state": {"method": "r²SCAN+rVV10", "program": "dft", "energy_above_hull_meV_per_atom": 6, "magnetic_order": "none"}, "notes_on_the_results": {"notes": ["Spin–orbit coupling, which is left out, takes much of HSE06's gap, so the real masses may be far from these, and even several times lighter.", "HSE06 puts the valence top near k = (0.01, 0.04, 0.13), so the holes' masses may differ from these.", "With spin–orbit coupling HSE06 leaves little or no gap, so the real crystal may be a semimetal without these band edges."]}, "run_times": {"this_property": ["r²SCAN+rVV10 single point with band energies, 2 runs (5 atoms, 200 k-points): 19 s (bands at 2 k-points) and 47 s (bands at 49 k-points) on 4 vCPUs (Intel Xeon).", "r²SCAN+rVV10 single point with band energies, 5 runs (5 atoms, 200 k-points): from 25 s (bands at 253 k-points) to 34 s (bands at 320 k-points) on 16 vCPUs (Intel Xeon), summing to 2.3 min.", "BoltzTraP2, band interpolation and Boltzmann transport (5 atoms, 5 bands, 782 irreducible k-points): 34 s on 4 vCPUs (AMD EPYC).", "Together these used 44 vCPU-minutes."]}}